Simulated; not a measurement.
{"formula": "Mn2IBrCl2", "space_group": "R3m", "property": "band gap and magnetic moments under pressure", "method": {"name": "r²SCAN+U+rVV10 (U = 1.7 eV on Mn), from cells of slightly less and more volume with the shape and atoms relaxed, at 0 K", "program": "dft", "known_error": "In our tests of r²SCAN on nine mostly stiff crystals without moments, the gap's dE/d ln V was on average 1.0 eV from the measured one and its dE/dP 7 meV per GPa, though a soft crystal's error per GPa can be many times that, and those tests say nothing of a magnet's slopes."}, "notes": ["Its molecules, chains or layers are only weakly bound to one another, so the modulus, and any slope per GPa, is rough.", "The slopes leave out spin–orbit coupling, which can change them.", "The remaining notes are on the crystal's structure and ground state.", "In our tests on five chlorides and bromides, the gap in r²SCAN with a U was up to 1.5 eV too narrow.", "With spin–orbit coupling a gap in r²SCAN+U+rVV10 is usually too narrow, so it needn't be nearer the real one than the gap without.", "r²SCAN+U+rVV10 can choose the wrong magnetic order, or give one to a crystal that really has none."], "structure": {"cell": {"a": 3.87, "c": 36.852}, "sites": [["Mn", "3a", 0, 0, 0], ["Mn", "3a", 0, 0, 0.4935], ["I", "3a", 0, 0, 0.2087], ["Br", "3a", 0, 0, 0.3745], ["Cl", "3a", 0, 0, 0.6312], ["Cl", "3a", 0, 0, 0.7915]], "relaxed_in": "r²SCAN+U+rVV10 (U = 1.7 eV on Mn)", "starting_structure": "a calculated one, made by putting other elements into a structure from the Materials Project or the Crystallography Open Database and relaxing it with the learned potential PET-OMat"}, "values": {"gap_slope_with_pressure_meV_per_GPa": -101, "gap_slope_with_log_volume_eV": 2.0, "least_direct_gap_slope_with_log_volume_eV": 1.4, "log_moment_slope_with_log_volume": 0.01, "hydrostatic_bulk_modulus_GPa": 19.8}, "ground_state": {"method": "r²SCAN+U+rVV10", "program": "dft", "energy_above_hull_meV_per_atom": 35, "band_gap_eV": 2.44, "band_gap_with_spin_orbit_eV": 2.09, "magnetic_order": "ferrimagnetic"}, "notes_on_the_results": {"notes": ["With 2% less and more volume (steps of 0.02 in ln V), and the shape and atoms relaxed, in the same magnetic order, the pressure changes by +0.44 and −0.35 GPa, which is a bulk modulus of 19.8 GPa. Each 1% of volume changes a by 0.15% and c by 0.69%.", "The r²SCAN+U+rVV10 gap changes by −39 meV when squeezed and by +41 meV when stretched, so dE/d ln V is 2.00 eV and dE/dP is −101.0 meV per GPa.", "The least direct gap changes by −27 meV when squeezed and by +29 meV when stretched, so its dE/d ln V is 1.40 eV and its dE/dP is −70.7 meV per GPa.", "The integral of the spin density's size, which is 1.66 μB per atom, changes by −0.03% when squeezed and by +0.03% when stretched, so d ln m/d ln V is 0.01.", "The remaining notes are on the crystal's structure and ground state.", "Its opposed Mn moments are equal, as in an antiferromagnet, and it counts as ferrimagnetic only because no symmetry relates their sites."]}, "run_times": {"this_property": ["r²SCAN+U+rVV10 relaxation in a fixed cell, 5 runs (6 atoms, 256 k-points, spin-polarised): from 11 s (1 step) to 23 s (4 steps) on 16 vCPUs (Intel Xeon), summing to 78 s.", "r²SCAN+U+rVV10 single point with band energies, 3 runs (6 atoms, 256 k-points, bands at 20 k-points, spin-polarised): 25 to 26 s each on 4 vCPUs (Intel Xeon), summing to 77 s.", "Together these used 26 vCPU-minutes."]}}